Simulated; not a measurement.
{"formula": "Zr2RuPtBi2", "space_group": "I-42d", "property": "Bader charges", "method": {"name": "r²SCAN, with Bader's analysis of the density", "program": "our DFT code", "known_error": "In our tests on over 100 crystals, our DFT code's and VASP's mean charges of an element differed by 0.01 e in the median, and by about 0.3 e at most, in perchlorates, where our DFT code's match a calculation with all the electrons."}, "notes": ["A Bader charge is not an oxidation state: in a salt it's usually smaller, and in an alloy it also counts how the atoms share the space.", "Our own script averages the atoms' charges, and gives any maximum of the density on a bond between two like atoms of a non-metal or metalloid to those atoms.", "The values leave out spin–orbit coupling."], "caution": "The crystal's structure or ground state is in some doubt; see the notes after the results.", "structure": {"cell": {"a": 6.461, "c": 12.878}, "sites": [["Zr", "8d", 0.2462, 0.25, 0.125], ["Ru", "4a", 0, 0, 0], ["Pt", "4b", 0, 0, 0.5], ["Bi", "8d", 0.7591, 0.25, 0.125]], "relaxed_in": "r²SCAN", "starting_structure": "a calculated one from the Open Quantum Materials Database"}, "values": {"mean_charges_e": {"Zr": 1.61, "Ru": -1.28, "Pt": -1.61, "Bi": -0.17}, "mean_basin_volumes_Å3": {"Zr": 15.7, "Ru": 22.9, "Pt": 26.0, "Bi": 27.1}}, "ground_state": {"method": "r²SCAN", "program": "our DFT code", "energy_above_hull_meV_per_atom": 0, "magnetic_order": "none"}, "notes_on_the_results": {"notes": ["The remaining notes are on the crystal's structure and ground state.", "Spin–orbit coupling narrows the gap in r²SCAN little, if at all. In our tests on such compounds of Pb, Bi or Po, that gap was typically 20 to 30% narrower than HSE06's, which may itself be too wide."]}, "run_times": {"this_property": ["Our DFT code, r²SCAN single point with Bader charges (12 atoms, 147 k-points): 35 s on 4 vCPUs (AMD EPYC)."]}}